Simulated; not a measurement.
{"formula": "Rb3Ge2TaO8", "space_group": "P-3m1", "property": "spin–orbit splittings at the band edges", "method": {"name": "r²SCAN with spin–orbit coupling", "program": "dft", "known_error": "In our tests on 11 semiconductors with no atom heavier than tellurium, r²SCAN's split-off energies were typically 5% under the measured ones (in Carrier and Wei, arXiv:cond-mat/0403409), while its gaps are usually too narrow, and its spin splittings have had only one test against measurement (Sakano et al., arXiv:1205.3005)."}, "notes": ["The bands, and so the gap, were made self-consistent with spin–orbit coupling, with no atom moved.", "The crystal has an inversion, which with time reversal keeps every level twofold, so no band's spins are split.", "The remaining notes are on the crystal's structure and ground state.", "In a wide-gap oxide of Ti, V, Nb, Ta, Mo or W, the gap in r²SCAN is typically 0 to 15% below the measured edge of absorption, by our tests."], "structure": {"cell": {"a": 5.645, "c": 8.358}, "sites": [["Rb", "1a", 0, 0, 0], ["Rb", "2d", "1/3", "2/3", 0.2324], ["Ge", "2d", "1/3", "2/3", 0.7117], ["Ta", "1b", 0, 0, 0.5], ["O", "2d", "1/3", "2/3", 0.9144], ["O", "6i", 0.1642, 0.8358, 0.6373]], "relaxed_in": "r²SCAN", "starting_structure": "a calculated one from the Alexandria database"}, "values": {"r²SCAN_gap_without_the_coupling_eV": 3.81, "r²SCAN_gap_with_the_coupling_eV": 3.77, "valence_top_at": "K", "conduction_bottom_at": "Γ", "valence_spin_splitting_meV": 0, "valence_spin_splitting_coefficient_α_eV_Å": 0, "conduction_spin_splitting_meV": 0, "conduction_spin_splitting_coefficient_α_eV_Å": 0}, "ground_state": {"method": "r²SCAN", "program": "dft", "energy_above_hull_meV_per_atom": 30, "magnetic_order": "none"}, "notes_on_the_results": {"notes": ["Without the coupling, the conduction edge at Γ has three levels within 613 meV. With it, the second pair of levels there lies 572 meV higher than the first, and the third 763 meV higher. The closest fit to one threefold level has a split-off energy of 328 meV. That doesn't count as a value, since levels so far apart may be unrelated, and fit by chance.", "Without the coupling, the valence edge isn't a threefold level that lies clear of the other bands, so it gets no split-off energy."]}, "run_times": {"this_property": ["r²SCAN+SOC single point with band energies (14 atoms, 48 k-points, with a search for the band edges over many further k-points): 15 s on 16 vCPUs (Intel Xeon)."]}}